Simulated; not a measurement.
{"formula": "ZnSb", "space_group": "P-1", "property": "optical response and colour of a metal", "method": {"name": "r²SCAN+rVV10", "program": "dft", "known_error": "In our tests on 21 metals, its reflectance near 633 nm missed the measured one by 4 percentage points in the median, but by 19 to 28 in copper, TiN and AuAl₂, and in an earlier test by 38 in VN."}, "notes": ["The spectrum is that of independent particles, without local fields or spin–orbit coupling. The free electrons' damping isn't calculated, but taken as 0.1 eV. The transitions between bands are smeared by 0.1 eV, and their lifetimes, which would smooth peaks and dips, are left out.", "A reflectance is a flat surface's at normal incidence, and the colour is that of its mirror reflection in daylight. They and ε are means over polarisations. The film is free-standing and has that mean ε, and the sunlight is AM1.5G. The sphere is far smaller than the wavelength, and a value for a range is a mean over photon energy.", "The lowest plasmon is taken as the first energy at which ε₁ rises through zero with an ε₂ under 2, or under 5 if that zero is sharp. The strongest peak of energy loss can lie far higher. Over 8 eV ε₁ often grazes zero, so the plasmon can be many eV wide, and another zero could have counted. Its energy hasn't been tested against measurement."], "caution": "The crystal's structure or ground state is in some doubt; see the notes after the results.", "structure": {"cell": {"a": 4.459, "b": 4.479, "c": 6.318, "alpha": 107.92, "beta": 91.11, "gamma": 119.16}, "sites": [["Zn", "2i", 0.2132, 0.0679, 0.1856], ["Sb", "2i", 0.1009, 0.5434, 0.7299]], "relaxed_in": "r²SCAN+rVV10", "starting_structure": "a calculated one from the Alexandria database"}, "values": {"unscreened_plasma_energy_of_free_electrons_eV": 1.73, "least_unscreened_plasma_energy_over_polarisations_eV": 0.91, "polarisation_of_plasmon_and_onset": "in the direction in which the crystal conducts best", "lowest_plasmon_eV": 14.08, "interband_onset_eV": null, "reflectance_percent": {"450 nm": 49, "550 nm": 46, "633 nm": 46, "650 nm": 46}, "permittivity_at_633_nm": {"ε1": 14, "ε2": 16}, "interband_ε2": {"0.5 eV": 11, "0.75 eV": 9.8, "1 eV": 9.3, "1.25 eV": 11, "1.5 eV": 16, "2 eV": 16, "3 eV": 19, "5 eV": 7.7}, "colour_CIELAB": {"L*": 74, "a*": 0, "b*": -3, "C*": 3}, "sunlight_absorbed_by_an_opaque_piece_percent": 54, "daylight_through_a_10_nm_film_percent": 25, "width_of_hyperbolic_range_eV": 0.0, "absorption_of_a_small_sphere_in_water_um2_per_um3": {"400 to 700 nm": 7.4, "700 to 1350 nm": 2.3}, "mean_interband_ε2_from_800_to_2500_nm": 11}, "ground_state": {"method": "r²SCAN+rVV10", "program": "dft", "energy_above_hull_meV_per_atom": 27, "magnetic_order": "none"}, "notes_on_the_results": {"notes": ["The free electrons' plasma energy is 1.73 eV (2.5 at 7° from c, 1.4 at 55° from a and 0.9 at 28° from b). The plasmon is given for light polarised in the direction in which the crystal conducts best. That polarisation's ε₁ first rises through zero at 0.43 eV, but with an ε₂ of 33 that is too damped to count as a plasmon. The lowest zero that is sharp, or has little loss, is the plasmon at 14.08 eV.", "Up to 8 eV, the mean ε₂ of the transitions between bands has a local peak of 22 at 3.5 eV. For light polarised in the direction in which the crystal conducts best, the ε₂ of the transitions between bands is already over 1 at 0.3 eV, the lowest energy that is looked at, so no onset is given. A clear window, in which it stays under 1 just above the plasmon, is looked for only where the plasmon lies under 5 eV.", "At 633 nm, by axis, ε is 8.0 + 28i nearly perpendicular to the ab plane, 15 + 9.8i at 57° from b and 18 + 11i at 28° from a. Depending on the polarisation, the reflectance runs from 39 to 56%, a contrast of 16 points by the unrounded values.", "The absorption of a small sphere of it in water has no strong, clear peak between 0.5 and 5 eV, but rises to 63 μm² per μm³ by 5 eV. The sphere's plasmon needs ε₁ near −3.5 and a small ε₂.", "From 2.54 eV to 4.12 eV, ε₁ is negative for one polarisation and positive for another, and that is the widest of several such stretches. But to count as hyperbolic it has to be larger in size than ε₂ in both, and no such range is 0.05 eV wide. Within that stretch it comes nearest at 3.50 eV, where ε is −11 + 21i nearly perpendicular to the ab plane and 9.5 + 18i at 47° from a.", "The remaining notes are on the crystal's structure and ground state.", "The crystal lies 27 meV per atom above another structure of this formula, a measured one (COD 9008882) in space group Pbca."]}, "run_times": {"this_property": ["r²SCAN+rVV10 single point with independent-particle optics (4 atoms, 600 k-points, 300-point k-mesh for the optics, 57 bands, k·p interpolation between the k-points): 39 s on 16 vCPUs (Intel Xeon)."]}}